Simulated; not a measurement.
{"material": "Mn₅Ge₃ on AlP(001)", "family": "semiconductors under one contact", "design": {"semiconductor": "AlP", "face": "(001)", "contact": "Mn5Ge3"}, "method": "Our DFT code. The contact is strained by up to 7% to fit the semiconductor's face, in up to eight orientations. For each, the learned potential PET-MAD searches where the two crystals end and how their outer atoms lie. Cells are ranked by its interface energy plus its energy for straining 1 nm of the contact. The lowest four, of those within 0.4 J/m² of the lowest, are relaxed in r²SCAN with PAW at 480 eV. Each alternates semiconductor and contact, with no vacuum and two interfaces, which are searched separately. Unless the face is polar, its barrier is the mean of the two. The electrostatic potential in the semiconductor's middle places the bulk's HSE06 band edges against r²SCAN's Fermi level, and the result is the mean over the cells. A cell's k-mesh is shifted to leave out the zone's centre and its other high-symmetry points, so that r²SCAN's narrow gap holds the Fermi level back less. VASP supplied the edges' small steps from the k-mesh to the true extrema, and the valence edge's rise by spin–orbit coupling.", "check_against_measurements": {"summary": "The calculated electron barriers were compared with 84 published values, for cleanly laid metals and a few silicides on 16 semiconductors, and their difference between two semiconductors under one contact was 0.42 eV off (root mean square), or 0.38 eV without two partly finished cases. Diamond, SiC, GaN and ZnO were then set aside, as their barriers had been 0.6 to 1.2 eV off in separate checks of changing the contact, and on the other eleven it was 0.30 eV off, against 0.58 eV for predicting none, with barriers that were 0.16 eV too low on average, and nearly 0.4 eV on ZnS, ZnTe and CdTe. The difference between two contacts on one III–V crystal was worse than predicting none, and so was that between two nitrides or other such compounds on Si or Ge. On Ge, counting a later comparison, six of the seven contacts that were calculated under 0.35 eV measure 0.49 to 0.60. The ordered alloys, InAs, GaSb, AlSb, AlP, BP, BAs, BeTe, CdSe, the polar faces of CdS, compound contacts on any of these but Si and Ge, hole barriers, interface energies and the effect of changing the face are unchecked.", "properties": {"electron barrier": {"bar": "missed, with an error in a change of 0.42 eV, against a bar of 0.40 and 1.50 for predicting no change, once two partly finished cases are counted", "least_change_taken_as_resolved": "0.45 eV"}}, "failed": {"a barrier's change between two contacts on one III–V crystal": "an error in a change of 0.22 eV, against a bar of 0.40 and 0.17 for predicting no change", "a barrier's change between two nitrides or other such compounds on Si or Ge": "an error in a change of 0.36 eV, against a bar of 0.40 and 0.26 for predicting no change"}}, "no_result": "1 of its 1 cells gave no result, as their electrons didn't reach self-consistency, their distances or energies were impossible, or their runs were lost.", "run_times": ["structure search with the learned potential PET-MAD (166 atoms): 1,218 s on 16 vCPUs (AMD EPYC)."]}